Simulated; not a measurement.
{"formula": "CdGa4P4S", "space_group": "R3m", "property": "effective masses", "method": {"name": "r²SCAN without spin–orbit coupling or phonons, as the bare bands' conductivity masses, averaged over each edge's carriers at 300 K", "program": "The DFT code and BoltzTraP2 26.3.1", "known_error": "In our tests against HSE06 with spin–orbit coupling, r²SCAN's mean masses were 8% off for the electrons of 12 semiconductors and 13% off for the holes of nine, which were mostly too light."}, "notes": ["A carrier's mass is the harmonic mean over directions.", "The distance to the next band is the least at one k-point, among the states within 0.1 eV of the edge.", "Spin–orbit coupling splits a degenerate valence top, and can make the holes' density-of-states mass lighter.", "The remaining notes are on the crystal's structure and ground state.", "The gap in r²SCAN is typically 20 to 30% too narrow, by our tests."], "structure": {"cell": {"a": 3.885, "c": 48.454}, "sites": [["Cd", "3a", 0, 0, 0], ["Ga", "3a", 0, 0, 0.1969], ["Ga", "3a", 0, 0, 0.4007], ["Ga", "3a", 0, 0, 0.5947], ["Ga", "3a", 0, 0, 0.7988], ["P", "3a", 0, 0, 0.0516], ["P", "3a", 0, 0, 0.2459], ["P", "3a", 0, 0, 0.4497], ["P", "3a", 0, 0, 0.8478], ["S", "3a", 0, 0, 0.6421]], "relaxed_in": "r²SCAN", "starting_structure": "a calculated one, made by putting other elements into a structure from the Materials Project or the Crystallography Open Database and relaxing it with the learned potential PET-OMat"}, "values": {"electron_mass_mₑ": 0.29, "electron_masses_by_direction_mₑ": {"in the ab plane": 0.23, "along c": 0.72}, "electron_density_of_states_mass_mₑ": 1.1, "effective_density_of_conduction_states_at_300_K_per_cm3": 2.7e+19, "conduction_bottom_at": "Γ", "distance_to_the_next_conduction_band_eV": 0.04, "hole_mass_mₑ": 0.59, "hole_masses_by_direction_mₑ": {"in the ab plane": 0.41, "along c": 4.3}, "hole_density_of_states_mass_mₑ": 1.3, "effective_density_of_valence_states_at_300_K_per_cm3": 3.6e+19, "valence_top_at": "Γ", "distance_to_the_next_valence_band_eV": 0.0}, "ground_state": {"method": "r²SCAN", "program": "dft", "energy_above_hull_meV_per_atom": 21, "magnetic_order": "none"}, "notes_on_the_results": {"notes": ["Two bands meet at the valence top."]}, "run_times": {"this_property": ["r²SCAN single point with band energies (10 atoms, 49 k-points, bands at 32 k-points): 13 s on 4 vCPUs (AMD EPYC).", "r²SCAN single point with band energies, 5 runs (10 atoms, 49 k-points): from 8 s (bands at 134 k-points) to 24 s (bands at 256 k-points) on 16 vCPUs, summing to 86 s.", "BoltzTraP2, band interpolation and Boltzmann transport (10 atoms, 8 bands, 646 irreducible k-points): 17 s on 4 vCPUs (AMD EPYC).", "Together these used 25 vCPU-minutes."]}}